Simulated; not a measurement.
{"material": "Cmcm ZrSi₂(010) on P6₃/mmc Ti₂AlN(0001)", "family": "joints between two conductors", "design": {"substrate": "Ti2AlN", "film": "ZrSi2", "fit": 1}, "method": "One abrupt interface between two stoichiometric slabs in vacuum, at 0 K, with the film strained to the substrate. Indices are on the axes of each space group's standard setting. Each crystal was relaxed beforehand in r²SCAN+rVV10 in VASP. The learned potential PET-MAD ranked its faces and endings, and with D3 chose the arrangement, and but for magnetic metals and some other magnets set the film's thinning and inner displacements and each slab's far face, which DFT holds as they are. r²SCAN+rVV10 in our DFT code (PAW, 480 eV, dipole correction) relaxed up to 6 Å on each side of the interface, and the same atoms of each slab alone, for up to three pairs of endings. The values are those of the pair with the highest work of separation less the cost of its two cuts, which is the potential's less what the bare slabs gain in DFT.", "check_against_measurements": {"summary": "The works were compared with published values for 30 pairs. The 6 pairs of solid elements, whose values rest on estimated surface energies, were 0.27 J/m² off (root mean square), but the 24 of a metal on a carbide, nitride or boride, mostly measured as liquid drops and then raised by 28% (the median by which the solid metals' calculated surface energies exceed their liquids' measured surface tensions), were 1.3 J/m² too high on average, and their differences hardly beat predicting none (1.15 against 1.26 J/m²). The work functions of 41 faces, nearly all of elements, were 0.31 eV off, and 0.11 eV too low on average. Works between other compounds, and the distance, are unchecked. About a fifth of the library was added after this comparison: most of its magnets, ordered alloys and semimetals, every crystal of over 24 atoms, and those with Pr, Nd or a noble gas.", "properties": {"work of separation": {"bar": "missed, with an error in a change of 1.18 J/m², against a bar of 0.45 and 1.44 for predicting no change", "least_change_taken_as_resolved": "1.45 J/m²"}, "contact potential": {"bar": "missed, with an error in a change of 0.41 eV, against a bar of 0.30 and 0.82 for predicting no change", "least_change_taken_as_resolved": "0.45 eV"}}}, "warnings": ["Nothing tests how far the two crystals would react in time, or whether this interface could be grown. Other faces, endings or oxygen contents can give very different values."], "substrate": {"formula": "Ti2AlN", "space_group": "P6_3/mmc", "lattice_lengths_A": [2.975, 2.975, 13.605], "face": "(0001)", "cells_in_the_ending": 1, "outer_planes_before_relaxing": "Ti, N at 1.2 Å, Ti at 2.3 Å", "on_the_relaxed_bare_face": "each element's outermost atom lies at a depth of 0.0 Å for Ti, 1.1 Å for N and 4.5 Å for Al", "bare_work_function_eV": 4.87}, "film": {"formula": "ZrSi2", "space_group": "Cmcm", "lattice_lengths_A": [3.682, 14.811, 3.664], "face": "(010)", "cells_in_the_ending": 1, "outer_planes_before_relaxing": "Si₂, Zr at 2.1 Å, Si at 2.9 Å", "on_the_relaxed_bare_face": "each element's outermost atom lies at a depth of 0.0 Å for Si and 2.3 Å for Zr", "note": "The lattice lengths are the unstrained crystal's, and the bare levels the strained film's.", "bare_work_function_eV": 5.38}, "fit": "3 cells of ZrSi₂(010) on 5 of Ti₂AlN(0001), with [101] along [1-100], in 38.3 Å² and 76 atoms; the film is strained by −0.8% and −4.5% in the plane and +2.5% along its normal", "values": {"work_of_separation_J_per_m2": 5.44, "shortest_distance_across_A": 2.58, "contact_potential_eV": 0.51}, "standard_errors": {"work_of_separation_J_per_m2": 0.22, "contact_potential_eV": 0.47, "shortest_distance_across_A": 0.07}, "definitions": {"work_of_separation_J_per_m2": "The energy to part the interface into two relaxed slabs, with the film still strained.", "shortest_distance_across_A": "The shortest distance between an atom of the substrate and one of the film.", "contact_potential_eV": "The film's work function less the substrate's, on the bare faces that join.", "standard_errors": "Rough allowances for tied endings, a field in a slab, charge in r²SCAN's bands or a semimetal's gap on the k-mesh. They aren't statistical, and leave out the method's own error."}, "search": ["the learned potential PET-MAD, with D3's dispersion, relaxed 48 placings of 6 pairs of endings, and has a work of separation of 5.78 J/m² for this one", "Ti₂AlN ends, before relaxing and in one cell of its face, in Ti, N at 1.2 Å, Ti at 2.3 Å", "ZrSi₂ ends, before relaxing and in one cell of its face, in Si₂, Zr at 2.1 Å, Si at 2.9 Å"], "other_endings": ["in the same DFT with ZrSi₂ ending in Si, Zr at 0.8 Å, Si₂ at 2.9 Å, which ranks 0.31 J/m² behind: contact potential −0.44 eV and work of separation 5.00 J/m², with a bare work function of 4.44 eV for ZrSi₂ and Si–Ti nearest across (its joined cell's furthest atom, of Si, moved 0.20 Å)", "in the same DFT with ZrSi₂ ending in Zr, Si at 0.8 Å, Si at 2.3 Å, which ranks 1.64 J/m² behind: contact potential −0.45 eV and work of separation 3.78 J/m², with a bare work function of 4.42 eV for ZrSi₂ and Si–Ti nearest across (its joined cell's furthest atom, of Si, moved 1.59 Å; less sure, for a rearranged joined cell and a rearranged bare slab)", "another pair of endings ties with the first, in this ranking or in the potential's alone, so its values could have come first"], "bonding": "shortest distance across 2.58 Å (Si–Ti, the film's atom first); contacts within 1.17 times their covalent radii and 0.7 Å of both atoms' shortest: Si–Ti 41.7 per nm² at 2.58–2.95 Å", "structure": {"cell_A": [[0.0, 5.153, 0.0], [-7.438, -2.577, 0.0], [0.0, 0.0, 40.32]], "symbols": "Al Ti N Ti Al Ti N Ti Al Ti N Ti Al Ti N Ti Al Ti N Ti Al Ti N Ti Al Ti N Ti Al Ti N Ti Al Ti N Ti Al Ti N Ti Zr Si Si Zr Si Si Zr Si Si Zr Si Si Zr Si Si Zr Si Si Zr Si Si Zr Si Si Zr Si Si Zr Si Si Zr Si Si Zr Si Si", "substrate_atoms": 40, "positions_from_the_learned_potential_A": [[-5.95, 1.71, 7.08], [-4.46, 0.86, 9.31], [-5.95, 0.0, 10.48], [-5.95, 1.72, 11.64], [-4.46, 0.86, 13.85], [-5.95, 1.71, 16.05], [-5.96, 0.01, 17.18], [-4.54, 0.84, 18.47], [-2.97, 1.71, 7.08], [-1.49, 0.86, 9.31], [-2.98, 0.0, 10.48], [-2.98, 1.72, 11.64], [-1.49, 0.86, 13.85], [-2.99, 1.72, 16.07], [-3.0, -0.01, 17.24], [-1.49, 0.85, 18.28], [-4.46, -0.86, 7.08], [-2.98, 3.43, 9.31], [-4.46, 2.58, 10.48], [-4.46, -0.86, 11.64], [-2.98, 3.44, 13.85], [-4.44, -0.86, 16.07], [-4.44, 2.57, 17.24], [-2.9, 3.42, 18.47], [-7.44, -0.86, 7.08], [-5.95, -1.72, 9.31], [-0.0, 0.0, 10.48], [-0.0, 1.72, 11.64], [-5.95, -1.72, 13.85], [-7.44, -0.85, 16.03], [-0.0, 5.14, 17.2], [-5.95, -1.73, 18.28], [-1.49, 4.29, 7.08], [-0.0, 3.43, 9.31], [-1.49, 2.58, 10.48], [-1.49, 4.29, 11.64], [-0.0, 3.44, 13.85], [-1.49, 4.28, 16.05], [-1.48, 2.58, 17.18], [-0.0, 3.42, 18.45], [-2.48, 3.4, 33.24], [-0.01, 3.4, 32.84], [-1.24, 4.69, 31.16], [-1.24, 2.12, 30.21], [-7.44, 0.83, 28.07], [-2.48, 3.4, 28.07], [-1.24, 4.69, 25.91], [-1.24, 2.12, 25.05], [-7.44, -1.75, 23.53], [-7.44, 0.83, 22.6], [-6.13, 2.1, 20.46], [-1.31, 4.67, 20.46], [-0.0, 0.83, 33.24], [-4.96, 3.4, 32.84], [-6.2, -0.46, 31.16], [-6.2, 2.12, 30.21], [-4.96, 3.4, 28.07], [-7.44, -1.75, 28.07], [-6.2, -0.46, 25.91], [-6.2, 2.12, 25.05], [-4.96, 0.83, 23.52], [-4.98, 3.4, 22.69], [-3.73, -0.46, 20.59], [-6.15, -0.45, 20.49], [-4.96, 0.83, 33.24], [-2.48, 0.83, 32.84], [-3.72, 2.11, 31.16], [-3.72, -0.46, 30.21], [-2.48, 0.83, 28.07], [-4.96, 0.83, 28.07], [-3.72, 2.12, 25.91], [-3.72, -0.46, 25.05], [-2.48, 3.4, 23.52], [-2.46, 0.83, 22.69], [-1.29, 2.13, 20.49], [-3.71, 2.11, 20.59]], "relaxed_positions_A": [[-5.95, 1.71, 7.08], [-4.46, 0.86, 9.31], [-5.95, 0.0, 10.48], [-5.95, 1.72, 11.64], [-4.46, 0.86, 13.85], [-5.95, 1.71, 16.07], [-5.96, 0.01, 17.21], [-4.54, 0.85, 18.51], [-2.97, 1.71, 7.08], [-1.49, 0.86, 9.31], [-2.98, 0.0, 10.48], [-2.98, 1.72, 11.64], [-1.49, 0.86, 13.85], [-3.0, 1.73, 16.1], [-2.99, 0.0, 17.26], [-1.48, 0.85, 18.32], [-4.46, -0.86, 7.08], [-2.98, 3.43, 9.31], [-4.46, 2.58, 10.48], [-4.46, -0.86, 11.64], [-2.98, 3.44, 13.85], [-4.45, -0.85, 16.1], [-4.45, 2.57, 17.26], [-2.9, 3.44, 18.5], [-7.44, -0.86, 7.08], [-5.95, -1.72, 9.31], [-0.0, 0.0, 10.48], [-0.0, 1.72, 11.64], [-5.95, -1.72, 13.85], [-7.44, -0.85, 16.05], [-0.0, 5.14, 17.22], [-5.95, -1.73, 18.32], [-1.49, 4.29, 7.08], [-0.0, 3.43, 9.31], [-1.49, 2.58, 10.48], [-1.49, 4.29, 11.64], [0.0, 3.44, 13.85], [-1.5, 4.29, 16.08], [-1.48, 2.59, 17.21], [0.0, 3.41, 18.48], [-2.48, 3.4, 33.36], [-0.01, 3.4, 32.96], [-1.24, 4.69, 31.28], [-1.24, 2.11, 30.33], [-7.44, 0.82, 28.19], [-2.48, 3.4, 28.19], [-1.24, 4.69, 26.03], [-1.24, 2.11, 25.17], [-7.44, -1.75, 23.65], [-7.44, 0.82, 22.67], [-6.12, 2.09, 20.53], [-1.31, 4.67, 20.52], [-0.0, 0.83, 33.36], [-4.96, 3.4, 32.96], [-6.2, -0.46, 31.28], [-6.2, 2.11, 30.33], [-4.96, 3.4, 28.19], [-7.44, -1.75, 28.19], [-6.2, -0.46, 26.03], [-6.2, 2.11, 25.17], [-4.96, 0.83, 23.64], [-4.97, 3.4, 22.79], [-3.73, -0.47, 20.66], [-6.16, -0.47, 20.56], [-4.96, 0.83, 33.36], [-2.48, 0.82, 32.96], [-3.72, 2.11, 31.28], [-3.72, -0.46, 30.33], [-2.48, 0.82, 28.19], [-4.96, 0.82, 28.19], [-3.72, 2.11, 26.03], [-3.72, -0.46, 25.17], [-2.48, 3.4, 23.64], [-2.47, 0.83, 22.79], [-1.28, 2.1, 20.57], [-3.7, 2.11, 20.64]], "largest_force_eV_per_A": 0.012}, "run_times": ["structure search with the learned potential PET-MAD and D3 (76 atoms): 105 s on 16 vCPUs (Intel Xeon).", "r²SCAN+rVV10 relaxation of a slab in our DFT code, 7 runs (36 to 76 atoms): 34 to 106 s each on 16 vCPUs (AMD EPYC, Intel Xeon).", "r²SCAN+rVV10 single point of a slab in our DFT code, 7 runs (36 to 76 atoms): 23 to 122 s each on 16 vCPUs (AMD EPYC)."]}